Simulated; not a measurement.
{"formula": "LaCuAuSn2", "space_group": "P4/nmm", "property": "optical response and colour of a metal", "method": {"name": "r²SCAN", "program": "dft", "known_error": "In our tests on 21 metals, its reflectance near 633 nm missed the measured one by 4 percentage points in the median, but by 19 to 28 in copper, TiN and AuAl₂, and in an earlier test by 38 in VN."}, "notes": ["The spectrum is that of independent particles, without local fields or spin–orbit coupling. The free electrons' damping isn't calculated, but taken as 0.1 eV. The transitions between bands are smeared by 0.1 eV, and their lifetimes, which would smooth peaks and dips, are left out.", "A reflectance is a flat surface's at normal incidence, and the colour is that of its mirror reflection in daylight. They and ε are means over polarisations. The film is free-standing and has that mean ε, and the sunlight is AM1.5G. The sphere is far smaller than the wavelength, and a value for a range is a mean over photon energy.", "r²SCAN puts the filled d bands of Cu and Au too high, so any transitions from them begin too low, in a true metal by some tenths of an eV. r²SCAN misplaces the f levels of La, so the transitions from or to them are unreliable.", "The lowest plasmon is taken as the first energy at which ε₁ rises through zero with an ε₂ under 2, or under 5 if that zero is sharp. The strongest peak of energy loss can lie far higher. Over 8 eV ε₁ often grazes zero, so the plasmon can be many eV wide, and another zero could have counted. Its energy hasn't been tested against measurement."], "structure": {"origin_choice": 2, "cell": {"a": 4.622, "c": 10.665}, "sites": [["La", "2c", 0.25, 0.25, 0.2493], ["Cu", "2c", 0.25, 0.25, 0.622], ["Au", "2a", 0.75, 0.25, 0], ["Sn", "2b", 0.75, 0.25, 0.5], ["Sn", "2c", 0.25, 0.25, 0.8584]], "relaxed_in": "r²SCAN", "starting_structure": "a calculated one from the Open Quantum Materials Database"}, "values": {"unscreened_plasma_energy_of_free_electrons_eV": 4.24, "least_unscreened_plasma_energy_over_polarisations_eV": 3.89, "polarisation_of_plasmon_and_onset": "across c", "lowest_plasmon_eV": 12.01, "interband_onset_eV": null, "reflectance_percent": {"450 nm": 56, "550 nm": 56, "633 nm": 57, "650 nm": 58}, "permittivity_at_633_nm": {"ε1": -3.1, "ε2": 22}, "interband_ε2": {"0.5 eV": 79, "0.75 eV": 39, "1 eV": 25, "1.25 eV": 22, "1.5 eV": 21, "2 eV": 22, "3 eV": 12, "5 eV": 7.2}, "plasmonic_quality_−ε1/ε2_at_633_nm": 0.14, "colour_CIELAB": {"L*": 80, "a*": 1, "b*": 1, "C*": 1}, "sunlight_absorbed_by_an_opaque_piece_percent": 40, "daylight_through_a_10_nm_film_percent": 23, "width_of_hyperbolic_range_eV": 0.0, "absorption_of_a_small_sphere_in_water_um2_per_um3": {"400 to 700 nm": 16, "700 to 1350 nm": 6.0}, "mean_interband_ε2_from_800_to_2500_nm": 33}, "ground_state": {"method": "r²SCAN", "program": "dft", "energy_above_hull_meV_per_atom": 0, "magnetic_order": "none"}, "notes_on_the_results": {"notes": ["The free electrons' plasma energy is 4.24 eV (4.4 across c and 3.9 along c). The plasmon is given for light polarised across c, where the crystal conducts best. That polarisation's ε₁ first rises through zero at 1.45 eV, but with an ε₂ of 24 that is too damped to count as a plasmon. The lowest zero that is sharp, or has little loss, is the plasmon at 12.01 eV.", "For light polarised across c, the ε₂ of the transitions between bands is already over 1 at 0.3 eV, the lowest energy that is looked at, so no onset is given. A clear window, in which it stays under 1 just above the plasmon, is looked for only where the plasmon lies under 5 eV.", "At 633 nm, by axis, ε is −5.4 + 25i across c and 1.4 + 16i along c. Depending on the polarisation, it reflects 62% across c and 49% along c, a contrast of 13 points.", "The absorption of a small sphere of it in water has no strong, clear peak between 0.5 and 5 eV, but rises to 72 μm² per μm³ by 5 eV. The sphere's plasmon needs ε₁ near −3.5 and a small ε₂.", "From 1.71 eV to 2.65 eV, ε₁ is negative for one polarisation and positive for another. But to count as hyperbolic it has to be larger in size than ε₂ in both, and no such range is 0.05 eV wide. Within that stretch it comes nearest at 2.20 eV, where ε is −6.9 + 20i across c and 2.3 + 16i along c."]}, "run_times": {"this_property": ["r²SCAN single point with independent-particle optics (10 atoms, 256 k-points, 128-point k-mesh for the optics, 167 bands, k·p interpolation between the k-points): 91 s on 4 vCPUs (AMD EPYC)."]}}